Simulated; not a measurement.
{"formula": "BaCa2Zr2O7", "space_group": "Imm2", "property": "Bader charges", "method": {"name": "r²SCAN, with Bader's analysis of the density", "program": "our DFT code", "known_error": "In our tests on over 100 crystals, our DFT code's and VASP's mean charges of an element differed by 0.01 e in the median, and by about 0.3 e at most, in perchlorates, where our DFT code's match a calculation with all the electrons."}, "notes": ["A Bader charge is not an oxidation state: in a salt it's usually smaller, and in an alloy it also counts how the atoms share the space.", "Our own script averages the atoms' charges, and gives any maximum of the density on a bond between two like atoms of a non-metal or metalloid to those atoms.", "The remaining notes are on the crystal's structure and ground state.", "The gap in r²SCAN is typically 20 to 30% too narrow, by our tests."], "structure": {"cell": {"a": 4.332, "b": 18.405, "c": 4.399}, "sites": [["Ba", "2a", 0, 0, 0], ["Ca", "4d", 0, 0.252, 0.4727], ["Zr", "4d", 0, 0.3898, 0.9941], ["O", "2b", 0, 0.5, 0.9494], ["O", "4d", 0, 0.1137, 0.472], ["O", "4d", 0, 0.2766, 0.9712], ["O", "4d", 0, 0.3867, 0.4623]], "relaxed_in": "r²SCAN", "starting_structure": "a calculated one from the Alexandria database"}, "values": {"mean_charges_e": {"Ba": 1.6, "Ca": 1.53, "Zr": 2.62, "O": -1.41}, "mean_basin_volumes_Å3": {"Ba": 23.9, "Ca": 11.2, "Zr": 10.4, "O": 15.5}}, "ground_state": {"method": "r²SCAN", "program": "our DFT code", "energy_above_hull_meV_per_atom": 105, "magnetic_order": "none"}, "run_times": {"this_property": ["Our DFT code, r²SCAN single point with Bader charges (12 atoms, 243 k-points): 29 s on 4 vCPUs (AMD EPYC)."]}}